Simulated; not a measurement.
{"formula": "La8Ru3Rh2", "space_group": "C2/m", "property": "Mössbauer parameters", "of": {"nucleus": "99Ru"}, "method": {"name": "r²SCAN", "program": "dft", "known_error": "In our tests its isomer shifts missed 11 measured ones by 0.06 mm/s on average, of a range of 1.9."}, "notes": ["The parameters are for atoms at rest. Velocities are for the γ ray of 89.4 keV. The coupling is eQVzz, for the excited level's tabulated quadrupole moment Q of +231 mb (Stone, IAEA, INDC(NDS)-0833, 2021). A site's number counts its element's sites in the structure's order.", "The isomer shift is against Ru metal, from the density at the nucleus by a straight line that is fitted to the measured shifts of 11 sites. Four of those are complex ions, which we calculated in salts of our own choice. We haven't compared this nucleus's calculated couplings with measured ones.", "Where the asymmetry is near 1, the signs and Vzz's axis say little."], "caution": "The crystal's structure or ground state is in some doubt; see the notes after the results.", "values": {"sites": {"Ru1": {"isomer_shift_mm_per_s": -0.01, "quadrupole_coupling_mm_per_s": -0.54, "Vzz_1e21_V_per_m2": -7.01, "asymmetry": 0.86, "Vzz_axis": "at 63° to its shortest bond (to La)"}, "Ru2": {"isomer_shift_mm_per_s": 0.35, "quadrupole_coupling_mm_per_s": -0.26, "Vzz_1e21_V_per_m2": -3.42, "asymmetry": 0.36, "Vzz_axis": "at 49° to its shortest bond (to La)"}}, "mean_isomer_shift_mm_per_s": 0.23}, "structure": {"cell": {"a": 12.928, "b": 8.477, "c": 7.107, "beta": 90.49}, "sites": [["La", "4i", 0.1122, 0, 0.3303], ["La", "4i", 0.3836, 0, 0.6589], ["La", "8j", 0.1271, 0.2482, 0.8334], ["Ru", "2a", 0, 0, 0], ["Ru", "4h", 0, 0.2673, 0.5], ["Rh", "4i", 0.2453, 0, 0.9941]], "relaxed_in": "r²SCAN", "starting_structure": "a calculated one from the Alexandria database"}, "ground_state": {"method": "r²SCAN", "program": "dft", "energy_above_hull_meV_per_atom": 49, "magnetic_order": "none"}, "notes_on_the_results": {"notes": ["By Löwdin's projections, Ru1's d orbitals hold 7.58 electrons, and dxy + dx²−y² − (dxz + dyz)/2 − dz² is +0.09, with z along the axis of Vzz; Ru2's d orbitals hold 7.62 electrons, and dxy + dx²−y² − (dxz + dyz)/2 − dz² is −0.03, with z along the axis of Vzz. These counts move charge from anions to cations, so they compare only between sites with like neighbours, and to about 0.03 electron. A positive imbalance makes Vzz more positive, but uneven p orbitals, which aren't counted, often outweigh it.", "The remaining notes are on the crystal's structure and ground state.", "Started from a learned potential's guess instead, DFT relaxes the crystal into another form, with space group C2/m and 29.69 Å³ per atom, which is 9 meV per atom lower, and which the energy above the hull doesn't count."]}, "run_times": {"this_property": ["r²SCAN single point with electric field gradients, 2 runs (13 atoms): 20 s (240 k-points) and 33 s (480 k-points) on 16 vCPUs (AMD EPYC).", "r²SCAN single point (13 atoms, 240 k-points): 35 s on 16 vCPUs (AMD EPYC).", "Together these used 23 vCPU-minutes."]}}